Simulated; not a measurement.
{"formula": "ZrZnAl4", "space_group": "Cmmm", "property": "orbital make-up of the electronic states", "method": {"name": "r²SCAN, with Löwdin's projections of the states", "program": "our DFT code", "known_error": "In our tests on 61 crystals, our DFT code and VASP agreed within 0.05 eV on a centre and 1 point on a share nine times in ten, but another choice of orbitals often changes a share by 10 to 60% of itself, and typically moves a centre by 0.1 eV, or by 0.3 for an early metal's d and 0.7 for a metal's p."}, "notes": ["Our DFT code projects the states on free atoms' orbitals, made orthogonal by Löwdin's method, and our own script averages over energy, so counts and shares are approximate.", "A shell's centre is the mean energy of the middle 80% of its filled states, over all its element's atoms, and its marks are the means around their 10% and 90% points. Its count includes its share of the bonds, so a formally empty shell has one too.", "In our tests against measurement (in arXiv:1505.05245 and arXiv:2007.11150), r²SCAN put the d states of Zn and Cd 1.6 to 3.2 eV too high.", "Energies are from the Fermi level, and states are counted down to −17 eV. A shell may have gaps between its marks, so its centre is a mean and needn't be a level. Weight in a distant band can pull a mark far out, and the centre too.", "Densities of states are of both spins, and are converged to about 5%, except beside narrow peaks and in dips. Those at the Fermi level are averaged over about 0.1 eV, so beside a steep edge they take in its tail.", "The rest of the states lies in shells that aren't named, such as most elements' outer s, or in no orbital, as between the atoms. Most metals' empty p shells aren't projected on, so their neighbours' counts and shares take in part of that weight."], "structure": {"cell": {"a": 4.096, "b": 12.276, "c": 3.977}, "sites": [["Zr", "2a", 0, 0, 0], ["Zn", "2c", 0.5, 0, 0.5], ["Al", "4i", 0, 0.3333, 0], ["Al", "4j", 0, 0.1708, 0.5]], "relaxed_in": "r²SCAN", "starting_structure": "a calculated one from the Alexandria database"}, "values": {"filled_shells": {"Zr 4d": {"electrons_per_atom": 3.7, "centre_eV": -2.3, "lower_mark_eV": -5.7, "upper_mark_eV": -0.6}, "Zn 3d": {"electrons_per_atom": 9.9, "centre_eV": -7.7, "lower_mark_eV": -7.9, "upper_mark_eV": -7.4}, "Al 3p": {"electrons_per_atom": 2.2, "centre_eV": -4.16, "lower_mark_eV": -8.4, "upper_mark_eV": -1.1}}, "states_at_the_fermi_level_per_eV_per_atom": 0.41, "mean_states_per_eV_per_atom_in_ranges_from_the_fermi_level": {"−1.5 to 0 eV": 0.34, "−0.3 to 0 eV": 0.3, "0 to 0.3 eV": 0.48, "0 to 1.5 eV": 0.49}, "shares_at_the_fermi_level_percent": {"Al 3p": 39, "Zr 4d": 32, "the rest": 29}, "states_at_the_fermi_level_per_eV_per_atom_of_its_element": {"Zr 4d": 0.8, "Zn 3d": 0.01, "Al 3p": 0.24}}, "ground_state": {"method": "r²SCAN", "program": "our DFT code", "energy_above_hull_meV_per_atom": 96, "magnetic_order": "none"}, "notes_on_the_results": {"notes": ["Within 1.5 eV of the Fermi level the density of states, per eV and atom and averaged over about 0.1 eV, is highest (0.56) at +0.30 eV. Within 1.5 eV of the Fermi level it is lowest (0.22) at −0.35 eV."]}, "run_times": {"this_property": ["Our DFT code, r²SCAN single point with density of states (6 atoms, 9×9×9 k-mesh, 17×17×17 k-mesh for the density of states): 22 s on 16 vCPUs (Intel Xeon)."]}}